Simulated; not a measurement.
{"formula": "LuIr2", "space_group": "Fd-3m", "property": "relaxed structure and ground state", "method": {"name": "PBE+D3", "program": "dft", "in_general": "The crystal is relaxed with density functional theory in a plane-wave PAW code, using PBE+D3, with spin. That is PBE, a GGA functional, with the D3(BJ) correction for dispersion forces. DFT starts from a learned potential's guess (PET-MAD or PET-OMat) where that lies near the starting structure, and from the starting structure too where the guess goes far. A few collinear magnetic orders are tried wherever a moment survives, and the relaxation keeps the starting symmetry unless such an order lowers it. All this is at 0 K, for perfectly ordered crystals, without zero-point energy, spin–orbit coupling or a Hubbard U."}, "values": {"volume_Å3_per_atom": 17.21, "density_g_per_cm3": 17.99, "formation_energy_eV_per_atom": -0.774, "band_gap_eV": 0.0, "magnetic_order": "none"}, "structure": {"origin_choice": 2, "cell": {"a": 7.448}, "sites": [["Lu", "8a", 0.125, 0.125, 0.125], ["Ir", "16d", 0.5, 0.5, 0.5]], "relaxed_in": "PBE+D3", "starting_structure": "a measured one from the Crystallography Open Database", "before_relaxation": {"space_group": "Fd-3m", "origin_choice": 2, "cell": {"a": 7.453}, "sites": [["Lu", "8a", 0.125, 0.125, 0.125], ["Ir", "16d", 0.5, 0.5, 0.5]]}}, "measured": ["Measured at an unlisted temperature: a = 7.453 Å (Takano et al., Solid State Communications 61, 611, 1987; COD 1522985). The relaxed volume is 0.2% smaller."], "notes_on_the_results": {"notes": ["Relaxed LuIr₂: space group Fd-3m, 6 atoms in the primitive cell, 17.21 Å³ per atom, 17.99 g/cm³", "Neighbours: Lu has 12 Ir at 3.09 Å and 4 Lu at 3.23 Å. Ir has 6 Ir at 2.63 Å and 6 Lu at 3.09 Å [icosahedron].", "Formation energy: −0.774 eV per atom, from hcp Lu (space group P6_3/mmc) and fcc Ir (space group Fm-3m).", "Magnetism: no moments. No lower state came from starting with parallel spins.", "Band gap (PBE+D3): none, so it is a metal. The density of states at the Fermi level, averaged over about 0.1 eV, is 0.58 per eV per atom."]}, "run_times": {"this_calculation": ["PBE+D3 single point, 5 runs (6 atoms): from 3 s (5×5×5 k-mesh, spin-polarised) to 4 s (7×7×7 k-mesh, spin-polarised, light settings) on 4 vCPUs (AMD EPYC), summing to 17 s.", "PBE+D3 relaxation (6 atoms, 7×7×7 k-mesh, 4 steps): 11 s on 4 vCPUs (AMD EPYC).", "PBE+D3 single point with band energies (6 atoms, 432 k-points, bands at 83 k-points): 5 s on 4 vCPUs (AMD EPYC).", "s-dftd3, D3 dispersion energies at several volumes (6 atoms): 1 s on 4 vCPUs (AMD EPYC).", "Together these used 2.3 vCPU-minutes."]}}